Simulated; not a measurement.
{"formula": "C12H10N6", "space_group": "P-1", "property": "relaxed structure and formation energy", "method": {"name": "r²SCAN+rVV10", "program": "dft", "known_error": "On molecular and organic crystals with hydrogen in our tests, none with a Hubbard U, it put 14 formation energies 0.1 eV per atom below their measured enthalpies, and made volumes 5% too small, on average. Its competing phases and elements may have used any of our builds. Put on one zero, their energies agreed within 0.13 meV per atom in nine of ten, but about one magnetic run in fifty ended in another state."}, "notes": ["The hull is built from a list of measured and predicted phases of these elements, in the same method. Most of those were relaxed by a learned potential and then loosely by DFT, which in a few left the potential's cell as it was.", "The formation energy leaves out zero-point energy, which matters with so much hydrogen, and in our tests those of compounds rich in N–H bonds lay 0.06 to 0.19 eV per atom below their measured enthalpies.", "The cohesive energy is relative to free atoms, and not to free molecules.", "An organic compound can lie far above the hull and still keep, since its bonds change only over high barriers.", "The groups are judged by their atoms' distances, and leave out bonds to metals.", "A label such as C1 counts that element's sites, in the structure's order.", "The formation energy is relative to graphite, H₂ molecules and N₂ molecules."], "caution": "Some of these results are doubtful; see the notes after them.", "values": {"formation_energy_eV_per_atom": 0.081, "energy_above_hull_meV_per_atom": 268, "cohesive_energy_eV_per_atom": 5.08, "band_gap_eV": 1.95, "gap_is_direct": false, "least_direct_gap_eV": 2.05, "density_g_per_cm3": 1.52, "volume_Å3_per_atom": 9.32, "magnetic_order": "none", "covalent_groups_of_non_metals_per_formula_unit": {"C12H10N6": 1}, "dimensions_of_bonding": 0, "is_polar": false, "nearest_neighbours_Å": {"H–N": 1.02, "C–H": 1.08, "C–N": 1.28}, "neighbours": {"C1, C2, C3, C10, C11 and C12": "1 H at 1.08 to 1.09 Å and 2 C at 1.38 to 1.40 Å (C–C–C 118 to 119°)", "C4 and C9": "1 N at 1.34 Å and 2 C at 1.40 to 1.47 Å", "C5 and C7": "1 H at 1.09 Å, 1 N at 1.33 to 1.34 Å and 1 C at 1.38 to 1.39 Å (N–C–C 123°)", "C6 and C8": "2 N at 1.28 to 1.40 Å and 1 C at 1.47 Å", "H1, H2, H4, H5, H6, H7, H9 and H10": "1 C at 1.08 to 1.09 Å", "H3": "1 N at 1.02 Å, facing 1 N at 2.19 Å (N–H···N 141°)", "H8": "1 N at 1.02 Å, facing 1 N at 2.57 Å (N–H···N 124°), with 1 N to the side at 2.23 Å (N–H···N 107°)", "N1 and N6": "1 C at 1.28 Å and 1 N at 1.41 to 1.42 Å (C–N–N 111 to 112°)", "N2 and N5": "1 H at 1.02 Å, 1 C at 1.39 to 1.40 Å and 1 N at 1.41 to 1.42 Å (C–N–N 113 to 114°)", "N3 and N4": "2 C at 1.33 to 1.34 Å (118° apart)"}, "lowest_mixture_of_other_formulas": [{"formula": "C3H6N6", "space_group": "P2_1/c", "share_of_atoms": 0.357, "formation_energy_eV_per_atom": -0.23}, {"formula": "C", "share_of_atoms": 0.357}, {"formula": "NH3", "space_group": "P2_13", "share_of_atoms": 0.286, "formation_energy_eV_per_atom": -0.365, "structure_is_from": "the Materials Project"}], "energy_above_that_mixture_meV_per_atom": 268}, "structure": {"cell": {"a": 8.055, "b": 8.182, "c": 8.782, "alpha": 102.57, "beta": 112.11, "gamma": 89.22}, "sites": [["C", "2i", 0.0095, 0.1183, 0.1814], ["C", "2i", 0.0394, 0.1317, 0.7372], ["C", "2i", 0.1022, 0.0207, 0.8412], ["C", "2i", 0.1351, 0.9005, 0.3854], ["C", "2i", 0.1807, 0.1393, 0.3057], ["C", "2i", 0.2115, 0.7891, 0.5008], ["C", "2i", 0.2382, 0.4786, 0.0656], ["C", "2i", 0.3313, 0.6823, 0.7779], ["C", "2i", 0.3409, 0.6471, 0.938], ["C", "2i", 0.3483, 0.567, 0.2257], ["C", "2i", 0.4542, 0.7454, 0.0936], ["C", "2i", 0.4581, 0.7036, 0.2394], ["H", "2i", 0.0355, 0.792, 0.8972], ["H", "2i", 0.12, 0.2427, 0.7502], ["H", "2i", 0.1324, 0.4957, 0.6403], ["H", "2i", 0.1496, 0.3716, 0.049], ["H", "2i", 0.2359, 0.0417, 0.9397], ["H", "2i", 0.2728, 0.2451, 0.3267], ["H", "2i", 0.349, 0.5302, 0.3373], ["H", "2i", 0.4468, 0.931, 0.6098], ["H", "2i", 0.4541, 0.2237, 0.6377], ["H", "2i", 0.4646, 0.148, 0.9021], ["N", "2i", 0.1159, 0.6671, 0.5049], ["N", "2i", 0.2162, 0.5788, 0.627], ["N", "2i", 0.2335, 0.5164, 0.9239], ["N", "2i", 0.2443, 0.0323, 0.4056], ["N", "2i", 0.3918, 0.8202, 0.6099], ["N", "2i", 0.4226, 0.8094, 0.7769]], "relaxed_in": "r²SCAN+rVV10", "before_relaxation": {"source": "a measured one from the Crystallography Open Database", "space_group": "P-1", "cell": {"a": 8.198, "b": 8.282, "c": 8.862, "alpha": 102.04, "beta": 111.96, "gamma": 90.16}, "sites": [["C", "2i", 0.0142, 0.1168, 0.1884], ["C", "2i", 0.0336, 0.1322, 0.7329], ["C", "2i", 0.0954, 0.0212, 0.834], ["C", "2i", 0.1382, 0.8994, 0.387], ["C", "2i", 0.1826, 0.1373, 0.3095], ["C", "2i", 0.2127, 0.7878, 0.5016], ["C", "2i", 0.2385, 0.4802, 0.0643], ["C", "2i", 0.3298, 0.6825, 0.7759], ["C", "2i", 0.3392, 0.6464, 0.9359], ["C", "2i", 0.3477, 0.5673, 0.2213], ["C", "2i", 0.452, 0.7432, 0.0887], ["C", "2i", 0.4559, 0.7016, 0.2333], ["H", "2i", 0.0258, 0.8042, 0.8783], ["H", "2i", 0.1031, 0.2303, 0.7437], ["H", "2i", 0.1461, 0.5063, 0.6403], ["H", "2i", 0.163, 0.3889, 0.0565], ["H", "2i", 0.2114, 0.0393, 0.9177], ["H", "2i", 0.2573, 0.232, 0.324], ["H", "2i", 0.3484, 0.5357, 0.3186], ["H", "2i", 0.4357, 0.9158, 0.6073], ["H", "2i", 0.4679, 0.2353, 0.6604], ["H", "2i", 0.4781, 0.161, 0.9098], ["N", "2i", 0.1172, 0.6673, 0.5047], ["N", "2i", 0.2161, 0.5788, 0.6265], ["N", "2i", 0.2327, 0.5169, 0.9222], ["N", "2i", 0.2463, 0.0306, 0.408], ["N", "2i", 0.391, 0.8188, 0.6088], ["N", "2i", 0.4205, 0.8079, 0.7757]]}}, "measured": ["Measured at 120 K: a = 8.198 Å, b = 8.282 Å, c = 8.862 Å, α = 102.04°, β = 111.96° and γ = 90.16° (Samanta et al., RSC Adv., 2016; COD 7224941). The relaxed volume is 4.0% smaller. In the measured cell, the relaxed fractional coordinates put every atom but H within 0.07 Å of its measured place, and every H within 0.22 Å. A measured place of H is often rough, above all where it was found with X-rays, which hardly see H and put it too near the atom that it is bonded to."], "notes_on_the_results": {"notes": ["DFT reaches this structure both by itself and after a learned potential has taken the relaxation's first steps. No distortion of lower symmetry was looked for, except any that an order of spins or orbitals brings, so the crystal may be unstable against one.", "The strongest bonds, judged by their lengths, form separate C₁₂H₁₀N₆ groups, and the shortest contact between those is H–N at 2.19 Å. Between atoms other than H it is N–N at 3.06 Å.", "Another structure of this formula, a measured one (COD 7226905) in space group P2_1/m, made of separate C₆H₅N₃ molecules, lies 41 meV per atom above the crystal.", "No moments survive from a start with parallel spins.", "The band gap is indirect, from a point near k = (0.03, −0.29, 0.05) to a point near k = (−0.18, 0.25, 0.49). The least direct gap lies at the zone-boundary point k = (0, 0.5, −0.5). Here k is in the reciprocal axes of the conventional cell.", "In our tests on crystals of molecules, so narrow a gap in r²SCAN+rVV10 was typically 25 to 40% narrower than HSE06's, which may itself be too narrow."]}, "run_times": {"relaxation_and_ground_state": ["The learned potential PET-MAD, first guess at the structure, which DFT may not use (56 atoms): 32 s on 4 vCPUs (Intel Xeon).", "r²SCAN+rVV10 single point, 2 runs (56 atoms, 18 k-points, spin-polarised): 16 to 19 s each on 16 vCPUs (Intel Xeon).", "r²SCAN+rVV10 relaxation, 3 runs (56 atoms): from 26 s (18 k-points, 10 steps) to 54 s (18 k-points, 15 steps) on 16 vCPUs (Intel Xeon), summing to 2.2 min.", "r²SCAN+rVV10 single point with band energies, 3 runs (56 atoms, 3×3×3 k-mesh): from 10 s (bands at 30 k-points) to 38 s (bands at 98 k-points) on 16 vCPUs, summing to 69 s.", "Together these used 65 vCPU-minutes."]}}